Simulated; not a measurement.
{"formula": "YMn2Si2", "space_group": "I4/mmm", "property": "surface energy and work function", "of": {"face": "(1 0 3)", "termination": "Mn, with Si at 0.27 Å beneath it as cut"}, "method": {"name": "r²SCAN on a slab", "program": "dft", "known_error": "In our r²SCAN tests on four faces of Fe and Ni, work functions were 0.25 to 1.0 eV too low, and Fe's mean surface energy matched measurement; other magnets' are untested."}, "notes": ["The slab was started in the crystal's magnetic order, and no other was tried at the face.", "The surface stress is rough: in our test on one face of a metal, it went from 0.8 to 1.9 N/m with the mesh and the thickness.", "The moments are sizes, for each element's outermost atoms, however deep those lie. Each is within a sphere whose radius is about 0.4 of its atom's shortest bond, so a change in that bond at the face changes the value by that alone.", "The slab is bare and stoichiometric. A learned potential (PET-OMat) chose its cut and starting positions, from which r²SCAN relaxed it. A reconstruction may have been missed, and no other thickness was tried.", "The remaining notes are on the crystal's structure and ground state.", "r²SCAN can give a metal moments that are too large, or that the real one lacks, and can choose the wrong order."], "values": {"surface_energy_J_per_m2": 1.54, "work_function_eV": 3.78, "tensile_surface_stress_averaged_over_directions_N_per_m": -0.6, "outer_atoms_move_out_from_slab_middle_A": {"Mn": -0.09}, "moment_within_spheres_of_topmost_atoms_μB": {"Mn": 3.56}, "their_moment_within_spheres_in_the_crystal_μB": {"Mn": 2.37}}, "structure": {"cell": {"a": 3.882, "c": 10.486}, "sites": [["Y", "2a", 0, 0, 0], ["Mn", "4d", 0, 0.5, 0.25], ["Si", "4e", 0, 0, 0.3821]], "relaxed_in": "r²SCAN", "starting_structure": "a calculated one from the Materials Project", "slab": {"atoms": 40, "thickness_A": 10.4, "surface_cell": {"a": 3.88, "b": 15.67, "gamma": 90.0}}}, "ground_state": {"method": "r²SCAN", "program": "dft", "energy_above_hull_meV_per_atom": 0, "magnetic_order": "antiferromagnetic"}, "notes_on_the_results": {"notes": ["The cut breaks 19.7 Y–Mn (3.26 Å), 13.1 Y–Si (3.01 Å), 6.6 Mn–Mn (2.75 Å), 6.6 Mn–Si (2.38 Å) and 3.3 Si–Si (2.47 Å) bonds per nm², for the two new faces together."]}, "run_times": {"this_property": ["The learned potential PET-OMat, first guess at the structure, which DFT may not use (10 atoms): 14 s on 4 vCPUs (AMD EPYC).", "The learned potential PET-OMat, screening and relaxations of candidate slabs, 3 runs (at most 96 atoms): from 40 s (1 face) to 1.8 min (13 faces) on 16 vCPUs, summing to 3.8 min.", "r²SCAN relaxation in a fixed cell, 2 runs (spin-polarised, cell with vacuum, 5 steps): 67 s (10 atoms, 100 k-points) and 3.3 min (20 atoms, 50 k-points) on 4 vCPUs (Intel Xeon 6975P-C).", "r²SCAN relaxation in a fixed cell, 3 runs (spin-polarised, cell with vacuum): from 2.1 min to 2.9 min (both of those: 30 atoms, 40 k-points, 5 steps) on 16 vCPUs (Intel Xeon), summing to 7.4 min.", "r²SCAN single point, 6 runs (spin-polarised): from 36 s (10 atoms, 1,372 k-points) to 5.3 min (20 atoms, 98 k-points, cell with vacuum) on 4 vCPUs, summing to 18 min.", "r²SCAN single point, 3 runs (spin-polarised, cell with vacuum): from 82 s to 3.6 min (both of those: 30 atoms, 70 k-points) on 16 vCPUs (Intel Xeon), summing to 7.5 min.", "Together these used 6.5 vCPU-hours.", "These runs were for 5 cuts of its faces together."]}}